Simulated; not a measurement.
{"material": "amorphous Ge₀.₆Al₀.₄O₁.₈ on GaN", "family": "amorphous insulators on GaN and silicon carbide", "design": {"channel": "GaN", "host": "Ge", "guest": "Al", "share": 0.4, "nitrogen": 0}, "what": "one cell of amorphous Ge₀.₆Al₀.₄O₁.₈", "formula": "Al16Ge24O72", "method": "Quenched from the melt with the learned potential PET-MAD, which also gave the vibrations, and relaxed with its cell in r²SCAN (our DFT code). The gap with vibrations is from one snapshot, so its difference from the gap at rest is noisy. A gap is at Γ. It passes over one filled level for every 20 anions, and up to as many empty ones that are spread over fewer than ten atoms. The optical permittivity is from r²SCAN in VASP.", "check_against_measurements": {"summary": "Barriers for holes were compared with 18 photoemission values from three groups, mostly of simple oxides on GaN. A change of insulator within one group's values was 0.63 eV off, against 1.03 eV for predicting no change, but among the metal oxides alone it was hardly better than predicting no change. Barriers for electrons failed the same check (1.6 eV off, no better than no change), and oxynitrides, the interface's own dipole and the other properties are unchecked.", "properties": {"barrier for holes": {"bar": "missed, with an error in a change of 0.63 eV, where 0.5 was allowed and predicting no change gives 1.03", "least_change_taken_as_resolved": "0.65 eV"}}, "failed": {"barrier for electrons": "an error in a change of 1.63 eV, against a bar of 0.50 and 1.60 for predicting no change"}}, "known_limit": "Against 12 measured cases on GaN and SiC, ten of this method's conduction edges were within about 0.8 eV, as often high as low. MgO's was about 3 eV too low, and that of an oxide of Al and Ti 1.5 eV too high. So a change in the barrier for electrons between insulators was no better than predicting none.", "caveats": ["By our own rule, a cell is partly crystallised if its cations' strongest Bragg peak is over half a perfect crystal's. Glassy ones have 0.15 to 0.4 of it, and some lie between.", "The hybrid's gaps of these glasses can miss those of real films by about 2 eV either way. Silica's is 9.9 eV against a measured 8.9 (Afanas'ev and Stesmans, 2000), and MgO's barriers on GaN are 2.3 eV for holes and 0.1 for electrons, against a measured 1.2 and 2.8 (Supardan and colleagues, 2019)."], "quench_ps": 15.0, "partly_crystallised": false, "density_g_cm3": 3.147, "optical_permittivity_zz": 2.445, "gap_ev": {"r2scan": 3.675, "hse06": 4.832, "dielectric_dependent_pbe0": 7.257, "dielectric_dependent_pbe0_with_vibrations": 6.938}, "cations": {"Al": {"anions_around": 4.188, "median_bond_angstrom": 1.771}, "Ge": {"anions_around": 4.042, "median_bond_angstrom": 1.747}}, "largest_force_left_ev_angstrom": 0.058, "structure_from_learned_potential": {"lattice_angstrom": [[12.076, 0.0, 0.0], [0.0, 12.076, 0.0], [0.0, 0.0, 12.076]], "sites_fractional": [["O", 0.9343, 0.8229, 0.9527], ["O", 0.5159, 0.7968, 0.0342], ["O", 0.2825, 0.2458, 0.3563], ["Ge", 0.7224, 0.181, 0.6012], ["O", 0.3299, 0.6026, 0.3973], ["Ge", 0.6736, 0.7524, 0.3344], ["Ge", 0.1557, 0.0327, 0.6276], ["O", 0.439, 0.4046, 0.7177], ["Ge", 0.4781, 0.2719, 0.6687], ["O", 0.3071, 0.7706, 0.7944], ["O", 0.2775, 0.977, 0.6874], ["O", 0.6406, 0.0692, 0.8568], ["O", 0.3293, 0.3334, 0.9322], ["O", 0.5374, 0.0082, 0.1088], ["O", 0.9888, 0.9374, 0.3037], ["Ge", 0.0743, 0.8423, 0.9685], ["Al", 0.2346, 0.5613, 0.499], ["Ge", 0.6436, 0.5395, 0.2122], ["O", 0.2467, 0.5378, 0.8103], ["Ge", 0.1158, 0.5989, 0.0769], ["O", 0.0969, 0.897, 0.1], ["Al", 0.128, 0.7863, 0.4958], ["Al", 0.9772, 0.9912, 0.4344], ["Ge", 0.7763, 0.3205, 0.172], ["O", 0.9619, 0.3729, 0.4578], ["O", 0.3288, 0.8879, 0.0162], ["O", 0.8164, 0.7346, 0.3542], ["O", 0.1486, 0.706, 0.9706], ["Al", 0.1828, 0.2271, 0.2531], ["O", 0.6548, 0.5476, 0.6965], ["O", 0.959, 0.0975, 0.1276], ["O", 0.0057, 0.3329, 0.678], ["Al", 0.7107, 0.9798, 0.4255], ["O", 0.4148, 0.2545, 0.5437], ["O", 0.8471, 0.9286, 0.4789], ["O", 0.0709, 0.1051, 0.7157], ["Ge", 0.8355, 0.0955, 0.0549], ["O", 0.6769, 0.0981, 0.4977], ["Al", 0.5222, 0.5391, 0.7477], ["O", 0.7128, 0.7479, 0.9529], ["O", 0.7528, 0.6154, 0.1471], ["Al", 0.1118, 0.2403, 0.6771], ["O", 0.9929, 0.7486, 0.5183], ["O", 0.556, 0.5992, 0.1074], ["O", 0.0958, 0.9426, 0.5274], ["Ge", 0.779, 0.6125, 0.6738], ["Ge", 0.9035, 0.3819, 0.593], ["Al", 0.4586, 0.5375, 0.015], ["Al", 0.2611, 0.6612, 0.8801], ["O", 0.2306, 0.2951, 0.7491], ["O", 0.7902, 0.8981, 0.7876], ["O", 0.4343, 0.1864, 0.7839], ["Ge", 0.277, 0.3846, 0.0564], ["O", 0.632, 0.8563, 0.4228], ["Ge", 0.6596, 0.9631, 0.1702], ["Ge", 0.5179, 0.0593, 0.7847], ["O", 0.6129, 0.6194, 0.3305], ["O", 0.1401, 0.9003, 0.8585], ["O", 0.6558, 0.3973, 0.2205], ["O", 0.3518, 0.6464, 0.9974], ["O", 0.8486, 0.4109, 0.0911], ["O", 0.7631, 0.7216, 0.5787], ["O", 0.7619, 0.9707, 0.0677], ["O", 0.4217, 0.6106, 0.6713], ["Ge", 0.2645, 0.688, 0.303], ["Al", 0.3024, 0.2159, 0.8598], ["O", 0.248, 0.4494, 0.5885], ["O", 0.8268, 0.2587, 0.2948], ["O", 0.223, 0.2778, 0.1288], ["O", 0.5143, 0.5345, 0.8874], ["O", 0.5128, 0.0242, 0.6487], ["Ge", 0.313, 0.1766, 0.4731], ["O", 0.2617, 0.0883, 0.8941], ["Al", 0.6461, 0.7178, 0.0724], ["O", 0.1904, 0.7918, 0.3685], ["Ge", 0.3773, 0.7645, 0.0797], ["O", 0.1492, 0.0882, 0.2475], ["O", 0.3918, 0.4526, 0.1076], ["Ge", 0.2869, 0.4344, 0.7232], ["O", 0.8738, 0.5187, 0.6158], ["O", 0.1672, 0.4776, 0.0208], ["O", 0.7915, 0.2987, 0.5578], ["O", 0.8665, 0.097, 0.913], ["Ge", 0.8226, 0.7824, 0.8716], ["O", 0.1833, 0.6213, 0.2009], ["O", 0.37, 0.7522, 0.2204], ["Al", 0.2773, 0.9505, 0.8548], ["O", 0.9285, 0.5124, 0.2773], ["Ge", 0.8591, 0.7767, 0.4861], ["O", 0.0651, 0.313, 0.2982], ["O", 0.8514, 0.669, 0.7866], ["O", 0.6167, 0.2455, 0.6806], ["O", 0.4416, 0.9656, 0.8646], ["O", 0.7099, 0.022, 0.2875], ["Ge", 0.3439, 0.7287, 0.657], ["Al", 0.4716, 0.9361, 0.0053], ["Ge", 0.9488, 0.253, 0.3676], ["Al", 0.883, 0.5411, 0.1473], ["O", 0.348, 0.0385, 0.4753], ["Al", 0.3963, 0.9644, 0.5877], ["O", 0.1157, 0.547, 0.4259], ["O", 0.1899, 0.1689, 0.5623], ["O", 0.7444, 0.2029, 0.0923], ["O", 0.4084, 0.8246, 0.5767], ["O", 0.9766, 0.6162, 0.0706], ["Ge", 0.7795, 0.039, 0.8146], ["Al", 0.031, 0.4624, 0.3564], ["O", 0.8076, 0.1091, 0.6924], ["O", 0.2172, 0.6952, 0.5813], ["Ge", 0.0513, 0.0012, 0.1915], ["O", 0.967, 0.1347, 0.4441], ["O", 0.6563, 0.8111, 0.1948]]}, "structure_after_r2scan": {"lattice_angstrom": [[12.124, 0.314, -0.215], [0.314, 11.778, -0.134], [-0.215, -0.134, 12.307]], "sites_fractional": [["O", 0.9289, 0.827, 0.9638], ["O", 0.5085, 0.7953, 0.0443], ["O", 0.2971, 0.235, 0.355], ["Ge", 0.7315, 0.1858, 0.6098], ["O", 0.3237, 0.5977, 0.3814], ["Ge", 0.6702, 0.7609, 0.3371], ["Ge", 0.1613, 0.0342, 0.6148], ["O", 0.447, 0.3997, 0.7214], ["Ge", 0.4864, 0.262, 0.6713], ["O", 0.2923, 0.7742, 0.7987], ["O", 0.2783, 0.9606, 0.6711], ["O", 0.6433, 0.077, 0.8545], ["O", 0.333, 0.311, 0.9445], ["O", 0.5361, 0.0156, 0.1016], ["O", 0.9813, 0.9461, 0.3019], ["Ge", 0.0683, 0.8473, 0.9737], ["Al", 0.2402, 0.5612, 0.4873], ["Ge", 0.6435, 0.5422, 0.2155], ["O", 0.2342, 0.5359, 0.803], ["Ge", 0.1076, 0.5927, 0.0681], ["O", 0.0987, 0.8923, 0.107], ["Al", 0.1214, 0.7841, 0.4903], ["Al", 0.9711, 0.9953, 0.4333], ["Ge", 0.7757, 0.3167, 0.1704], ["O", 0.9427, 0.3896, 0.448], ["O", 0.3244, 0.8918, 0.0055], ["O", 0.8097, 0.7284, 0.3702], ["O", 0.1419, 0.7041, 0.9703], ["Al", 0.1884, 0.2269, 0.2592], ["O", 0.6462, 0.5679, 0.6998], ["O", 0.9597, 0.0984, 0.1232], ["O", 0.0285, 0.3559, 0.6567], ["Al", 0.7039, 0.9933, 0.4249], ["O", 0.4256, 0.2446, 0.5455], ["O", 0.8433, 0.9366, 0.4753], ["O", 0.0828, 0.1189, 0.7008], ["Ge", 0.8329, 0.0898, 0.0558], ["O", 0.6765, 0.114, 0.5015], ["Al", 0.526, 0.5326, 0.758], ["O", 0.7077, 0.753, 0.9642], ["O", 0.7493, 0.6154, 0.1512], ["Al", 0.1299, 0.2511, 0.6631], ["O", 0.9906, 0.7512, 0.5238], ["O", 0.554, 0.5981, 0.109], ["O", 0.0923, 0.9432, 0.5205], ["Ge", 0.7716, 0.6249, 0.6813], ["Ge", 0.9082, 0.3936, 0.5879], ["Al", 0.4612, 0.5299, 0.0156], ["Al", 0.2515, 0.6572, 0.8796], ["O", 0.2466, 0.302, 0.7389], ["O", 0.7826, 0.8909, 0.7953], ["O", 0.4412, 0.1792, 0.7808], ["Ge", 0.2815, 0.3774, 0.0593], ["O", 0.6262, 0.8702, 0.4229], ["Ge", 0.6575, 0.972, 0.171], ["Ge", 0.5219, 0.044, 0.7872], ["O", 0.6083, 0.6285, 0.3287], ["O", 0.1271, 0.9078, 0.8678], ["O", 0.6597, 0.3972, 0.2263], ["O", 0.352, 0.6444, 0.9898], ["O", 0.842, 0.4038, 0.0887], ["O", 0.7633, 0.7432, 0.5952], ["O", 0.7643, 0.9658, 0.0784], ["O", 0.4056, 0.5985, 0.6941], ["Ge", 0.2517, 0.6874, 0.2914], ["Al", 0.3082, 0.2119, 0.8478], ["O", 0.2653, 0.4499, 0.5754], ["O", 0.8378, 0.2507, 0.2856], ["O", 0.22, 0.2896, 0.1427], ["O", 0.5224, 0.5213, 0.8946], ["O", 0.5189, 0.0132, 0.6513], ["Ge", 0.3279, 0.1659, 0.4711], ["O", 0.2702, 0.0804, 0.871], ["Al", 0.6433, 0.7176, 0.0785], ["O", 0.1768, 0.7905, 0.364], ["Ge", 0.3701, 0.7652, 0.0748], ["O", 0.1492, 0.0877, 0.25], ["O", 0.3955, 0.4492, 0.1055], ["Ge", 0.2989, 0.4461, 0.7109], ["O", 0.8629, 0.5311, 0.6129], ["O", 0.1754, 0.4763, 0.0091], ["O", 0.8039, 0.3001, 0.5727], ["O", 0.8646, 0.0904, 0.9184], ["Ge", 0.8166, 0.78, 0.8861], ["O", 0.1667, 0.6165, 0.1961], ["O", 0.3469, 0.7569, 0.21], ["Al", 0.2689, 0.9348, 0.8559], ["O", 0.9372, 0.5165, 0.2637], ["Ge", 0.8541, 0.7822, 0.4975], ["O", 0.0723, 0.314, 0.3143], ["O", 0.8446, 0.6616, 0.8016], ["O", 0.6271, 0.2563, 0.6861], ["O", 0.4552, 0.9486, 0.8631], ["O", 0.6973, 0.0355, 0.2902], ["Ge", 0.3382, 0.7284, 0.665], ["Al", 0.4679, 0.9367, 0.0043], ["Ge", 0.9528, 0.2577, 0.3696], ["Al", 0.881, 0.5371, 0.1385], ["O", 0.3636, 0.0226, 0.4726], ["Al", 0.4057, 0.9493, 0.588], ["O", 0.112, 0.5531, 0.4295], ["O", 0.2036, 0.1674, 0.5526], ["O", 0.7361, 0.1992, 0.0919], ["O", 0.4273, 0.8048, 0.5965], ["O", 0.9677, 0.6023, 0.0535], ["Ge", 0.7792, 0.037, 0.816], ["Al", 0.0292, 0.4681, 0.3572], ["O", 0.8132, 0.0981, 0.6956], ["O", 0.2224, 0.6988, 0.5741], ["Ge", 0.0499, 0.0021, 0.1963], ["O", 0.97, 0.1422, 0.4515], ["O", 0.6553, 0.8171, 0.1992]]}, "run_times": ["r²SCAN and HSE06 on the channel's crystal in our DFT code (4 atoms): 11 s on 16 vCPUs (Intel Xeon).", "melt, quench and vibrations of the glass with PET-MAD, 6 runs (112 atoms): 2,410 to 2,509 s each on 4 vCPUs (AMD EPYC).", "r²SCAN relaxation of the glass in our DFT code, 6 runs (112 atoms): 117 to 485 s each on 16 vCPUs (AMD EPYC, Intel Xeon).", "levels of the glass in our DFT code, once with HSE06 and twice with dielectric-dependent PBE0, 6 runs (112 atoms): 287 to 1,444 s each on 16 vCPUs (AMD EPYC, Intel Xeon).", "melt and quench of the insulator on the channel with PET-MAD, 10 runs (303 atoms): 729 to 2,668 s each on 16 vCPUs (AMD EPYC, Intel Xeon).", "r²SCAN relaxation of the stack in our DFT code, 10 runs (393 atoms): 358 to 1,176 s each on 16 vCPUs (AMD EPYC, Intel Xeon)."]}